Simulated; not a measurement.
{"formula": "NaAg2ZnF6", "space_group": "P2_1/c", "property": "magnetic ground state among collinear orders", "method": {"name": "r²SCAN", "program": "dft", "known_error": "On oxides and halides that come out as metals without a U in our tests, it told rightly whether a magnet has a net moment or is an antiferromagnet in 25 of 44, and gave moments to 32 of 38 that have no magnetic order. Its competing phases and elements may have used any of our builds. Put on one zero, their energies agreed within 0.13 meV per atom in nine of ten, but about one magnetic run in fifty ended in another state."}, "notes": ["The moments are spins alone, and a site's is that within a sphere whose radius is about 0.4 of its atom's shortest bond.", "A label such as F2 counts that element's sites, in the structure's order.", "Without a U, r²SCAN can turn an insulating oxide or halide with moments into a metal.", "r²SCAN can give a metal moments that are too large, or that the real one lacks, and can choose the wrong order."], "caution": "Some of these results are doubtful; see the notes after them.", "values": {"magnetic_order": "ferromagnetic", "kind_of_order_is_decided_in_this_method": false, "net_moment_μB_per_formula_unit": 1.0, "magnetisation_T": 0.09, "site_moments_μB": {"Ag": 0.32, "F2": 0.04, "F3": 0.1}, "spin_polarisation_at_fermi_level_percent": -100, "whole_band_gap_of_the_insulating_spin_eV": 3.11, "list_of_orders": [{"order": "parallel spins", "energy_meV_per_magnetic_atom": 0}, {"order": "spins opposed in all of the bridged Ag–Ag pairs at 3.84 Å, all of the other Ag–Ag pairs at 3.85 Å, none of the Ag–Ag pairs at 4.19 Å and none at 4.45 Å", "energy_meV_per_magnetic_atom": 2.4}, {"order": "spins opposed in none of the bridged Ag–Ag pairs at 3.84 Å, all of the other Ag–Ag pairs at 3.85 Å, none of the Ag–Ag pairs at 4.19 Å and all at 4.45 Å", "energy_meV_per_magnetic_atom": 2.7}]}, "structure": {"cell": {"a": 5.466, "b": 5.842, "c": 9.684, "beta": 123.4}, "sites": [["Na", "2a", 0, 0, 0], ["Ag", "4e", 0.2086, 0.0776, 0.7313], ["Zn", "2d", 0.5, 0, 0.5], ["F", "4e", 0.1503, 0.1881, 0.4381], ["F", "4e", 0.2326, 0.7245, 0.4115], ["F", "4e", 0.4172, 0.0801, 0.2655]], "relaxed_in": "r²SCAN", "starting_structure": "a calculated one from the Alexandria database"}, "ground_state": {"method": "r²SCAN", "program": "dft", "energy_above_hull_meV_per_atom": 28}, "notes_on_the_results": {"notes": ["By their coarse meshes of k-points, the list's energies can be several meV off.", "The polarisation is averaged over about 0.1 eV, and is negative since it favours the minority spin.", "The magnetic order is undecided, since the lowest states are too close to rank with confidence. One of them has opposed spins and no net moment, and the values are for another.", "This is the lowest state found from 14 collinear starts. The list's distances and energies, per Ag, are from rougher runs with fewer k-points, on the structure relaxed from parallel spins. With the full k-points, and relaxed only where that promised a gain, the best other state lies 2.0 meV per Ag higher. The list leaves out further states, from +3.1 up.", "It is a half-metal, with its gap in the majority spin."]}}